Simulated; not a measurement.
{"step": "CH2NH* → CH2* + NH*", "face": "CoAl(110)", "about": "Part of a network of reactions for the thermal atomic layer deposition of CoAl on itself. The slab was cut from the crystal at rev-vdW-DF2's lattice (a = 2.839 Å), and is 6.2 Å thick, with its lowest 50% of atoms held and Al and Co outermost. It's the face that NiAl and RhAl have lowest in rev-vdW-DF2, and its surface energy is 5% above that of CoAl's own lowest, (210), at the middle of the film's range of chemical potentials. In rev-vdW-DF2's tests of this slab with Cl, CO and an adatom, a finer k-mesh than the energies' moved an energy of adsorption by up to 0.02 eV (0.8%), a wider cell (where the site was the same) by 0.006 eV (0.3%), and more held layers by 0.04 eV (1.9%), where the percentages are of those energies' mean size. The clean slab has no moment in rev-vdW-DF2, but r²SCAN+rVV10 has a magnetic state that is 41 meV an atom lower, which isn't used.", "method": "Plane-wave PAW DFT in our DFT code. rev-vdW-DF2 made the structures and vibrations, from starts that learned potentials proposed, and r²SCAN+rVV10, optB88-vdW and RPBE are single points on those structures. optB88-vdW is close kin to rev-vdW-DF2, so their agreement shows little, and RPBE has no dispersion, so it binds large fragments too weakly. A star marks what is adsorbed. Each fragment is alone in its cell on a clean face, where a film that grows is crowded and rough. Energies are electronic, with no zero-point energy unless they say so. The slab is Al32Co32, with its lowest 32 atoms held, in a cell of 0.91 nm² by 22.5 Å, with a dipole correction. Its k-mesh is 2×2 shifted for structures and 3×3 shifted for energies, which are extrapolated from a Gaussian smearing of 0.2 eV. Each energy had a search for lower electronic states. rev-vdW-DF2's also tested for a magnet, and the other methods have spin only where it found one. Wavenumbers are with the slab held still, so by the reduced mass the stretch of a bond to one of its atoms is too low, by up to about half where that atom is much the lighter. Reactants and products are each at their lowest found, and apart, from runs that aren't among those timed here. Free molecules and solids were relaxed in rev-vdW-DF2 too, in cells and meshes of their own, and each method has one cutoff for them and the slab. Atoms count as bonded within 1.22 times the sum of their covalent radii plus 0.1 Å, and hollows of different stacking aren't told apart.", "search": "The learned potential PET-MAD began 18 scans and 40 guesses with the bonds half made, and refined the lowest, which it also tried at 24 other places. Another learned potential climbed from 32 copies of the lowest tops. DFT tried 2 of the lowest paths, and a lower one may exist. Moves between sites and conformers are taken to be faster than the step. One calculator jumped between all these structures, which is the likely cause of any warning on its trajectory's energy.", "known_errors": ["Against 15 barriers of small molecules on Ru, Rh, Ir and NiAl, derived from measurements (three are those of functionals that match molecular beams, one of them RPBE), the mean absolute error was 0.41 eV (46% of the mean size) in rev-vdW-DF2, 0.50 (55%) in r²SCAN+rVV10, 0.35 (39%) in optB88-vdW and 0.16 (18%) in RPBE. On average rev-vdW-DF2 put the 7 from the gas 0.56 eV (77%) too low, the 5 splittings on the surface 0.29 eV (31%) too low and the 3 recombinations 0.28 eV (22%) too high. In rev-vdW-DF2, 29 differences between them of over 0.2 eV (0.87 on average) were 58% off, and 86% had the right sign. So rev-vdW-DF2 missed our pass mark (0.2 eV and 25%, with differences under 50% off and 85% right in sign). RPBE met it. Trends between faces are barely tested. No measured case had a halogen, a precursor or a large ligand, or was on Mo or a silicide.", "A random 162 steps were searched again on PET-MAD alone, about three times as hard and from another seed. In rev-vdW-DF2 its top was over 0.1 eV lower (about 14% of a typical barrier) in 24, and that much higher in 11. Only 10 of the lower ones were converged saddles that lead to the products, and those were at most 0.5 eV lower.", "As a test of the program alone, VASP made r²SCAN+rVV10 single points on the same structures for 1099 steps of smaller fragments without spin. Its barriers differed from our DFT code's by a mean 0.004 eV (0.6% of their mean size), and by at most 0.03."], "outcome": "The top is a saddle that was converged on DFT's forces, with a negative curvature along its mode. DFT relaxations from its two sides gave the structures before and after it. Those could stop at 0.05 eV/Å, so either may be a shelf and no true minimum.", "top_above_the_reactants_eV": {"rev-vdW-DF2": 1.09, "r²SCAN+rVV10": 1.15, "optB88-vdW": 1.07, "RPBE": 1.16, "range": "0.09 eV, 8% of their mean size (0.08 eV without RPBE)"}, "top_above_the_free_molecule_eV": {"rev-vdW-DF2": -0.92, "r²SCAN+rVV10": -1.22, "optB88-vdW": -0.8, "RPBE": 0.05, "range": "1.27 eV, 170% of their mean size (0.42 eV without RPBE)", "signs": "differ, but only by RPBE's"}, "reaction_energy_eV": {"rev-vdW-DF2": -0.12, "r²SCAN+rVV10": -0.15, "optB88-vdW": -0.12, "RPBE": -0.06, "range": "0.09 eV, 80% of their mean size (0.03 eV without RPBE)", "signs": "agree"}, "rates": {"about": "By transition-state theory, at kT/h over the highest in free energy of the top and the two sides, with no tunnelling, diffusion or count of equivalent paths. Where two fragments meet, a constant is per site, and is to be multiplied by both coverages. The adsorbate's atoms vibrate harmonically on a rigid slab, with imaginary modes and those under 50 cm⁻¹ raised to that, which understates the entropy of what is loosely bound.", "°C": [200, 300, 400], "forward": {"rev-vdW-DF2_zero_point_change_to_the_top_eV": -0.1, "rev-vdW-DF2_prefactor_over_the_top_at_300_°C_per_s": "1.1e+13", "log10_rate_constant_per_s": {"rev-vdW-DF2": [2.4, 4.3, 5.7], "r²SCAN+rVV10": [1.8, 3.8, 5.3], "optB88-vdW": [2.7, 4.6, 5.9], "RPBE": [1.8, 3.8, 5.2], "range": [0.9, 0.8, 0.7], "range_without_RPBE": [0.9, 0.8, 0.6]}}, "backward": {"rev-vdW-DF2_zero_point_change_to_the_top_eV": 0.02, "rev-vdW-DF2_prefactor_over_the_top_at_300_°C_per_s": "2.4e+12", "log10_rate_constant_per_s": {"rev-vdW-DF2": [-0.7, 1.6, 3.2], "r²SCAN+rVV10": [-1.7, 0.7, 2.5], "optB88-vdW": [-0.5, 1.8, 3.3], "RPBE": [-0.8, 1.5, 3.1], "range": [1.2, 1.1, 0.8], "range_without_RPBE": [1.2, 1.1, 0.8]}}, "from_the_gas": {"about": "Of an ideal gas that is trapped at every collision, and then either leaves or takes this step, on 15 sites a nm².", "collisions_per_site_and_s_at_10_Pa": [15000.0, 14000.0, 13000.0], "log10_chance_per_collision": {"rev-vdW-DF2": [0.0, 0.0, 0.0], "r²SCAN+rVV10": [0.0, 0.0, 0.0], "optB88-vdW": [0.0, 0.0, 0.0], "RPBE": [-4.7, -4.7, -4.6], "range": [4.7, 4.7, 4.6], "range_without_RPBE": [0.0, 0.0, 0.0]}}}, "in_rev-vdW-DF2": {"apart": {"CH2NH*": "C to 1 Al and 2 Co; H to 1 Co; N to 1 Al and 1 Co", "CH2*": "C to 2 Al and 2 Co; H to 1 Co", "NH*": "N to 1 Al and 2 Co"}, "along_the_path": {"before": {"eV_against_the_top_on_the_structures_mesh": -1.07, "parting_C1–N4_Å": 1.41, "bonded": "C to 1 Al and 2 Co; H to 1 Co; N to 1 Al and 1 Co"}, "top": {"eV_against_the_top_on_the_structures_mesh": 0.0, "parting_C1–N4_Å": 1.95, "bonded": "C to 1 Al and 2 Co; H to 1 Co; N to 2 Al and 1 Co"}, "after": {"eV_against_the_top_on_the_structures_mesh": -1.06, "parting_C1–N4_Å": 3.29, "bonded": "C to 1 Al and 2 Co; N to 2 Al and 1 Co"}}, "at_the_top": {"bonds_to_the_slab_Å": {"C1–Co(s)": [1.93, 1.97], "C1–Al(s)": [2.27], "H3–Co(s)": [1.68], "N4–Al(s)": [1.91, 2.14], "N4–Co(s)": [1.96]}, "own_bonds_Å": {"C1–H2": 1.1, "C1–H3": 1.19, "N4–H5": 1.02}, "bader_charge_e": -1.57, "bader_charges_e": {"C1": -0.56, "H2": 0.07, "H3": 0.01, "N4": -1.47, "H5": 0.38}, "work_function_eV": {"clean": 5.0, "with_it": 4.34}, "d_band_centre_of_the_bonded_atoms_when_clean_eV": -0.72, "largest_move_of_a_slab_atom_Å": 0.18, "wavenumbers_cm-1": "549i 242 316 395 499 501 669 693 711 826 933 1457 2071 2985 3390", "structure_Å": "C1 0.00 0.00 1.26; H2 -0.19 0.44 2.25; H3 -0.13 -1.16 1.49; N4 1.94 0.01 1.22; H5 2.15 0.27 2.19; Al(s) -1.55 1.04 -0.02; Co(s) 0.91 0.98 -0.13; Co(s) -0.60 -1.27 -0.13; Al(s) 3.43 0.95 0.00; Al(s) 1.99 -1.46 0.02"}}, "notes": ["No barrier was sought between the gas and its adsorbed state."], "run_times": ["a search for a fragment's poses with the learned potential PET-MAD (69 atoms): 118 s on 16 vCPUs (AMD EPYC).", "a search for a step's saddles with the learned potential PET-MAD (69 atoms): 339 s on 16 vCPUs (AMD EPYC).", "rev-vdW-DF2 search for a saddle and its ends in our DFT code, with the learned potential PET-MAD choosing the steps (69 atoms): 516 s on 16 vCPUs (AMD EPYC).", "rev-vdW-DF2 relaxation of a slab in our DFT code (64 atoms): 17 s on 16 vCPUs (AMD EPYC).", "rev-vdW-DF2 single point on a slab in our DFT code, with a search for lower electronic states, 3 runs (64 to 69 atoms): 11 to 415 s each on 16 vCPUs (AMD EPYC).", "r²SCAN+rVV10 single point on a slab in our DFT code, with a search for lower electronic states, 2 runs (64 to 69 atoms): 62 to 157 s each on 16 vCPUs (AMD EPYC).", "optB88-vdW single point on a slab in our DFT code, with a search for lower electronic states, 2 runs (64 to 69 atoms): 23 to 37 s each on 16 vCPUs (AMD EPYC).", "RPBE single point on a slab in our DFT code, with a search for lower electronic states, 2 runs (64 to 69 atoms): 15 to 30 s each on 16 vCPUs (AMD EPYC).", "searches for saddles and their ends with a learned potential, and not DFT (69 atoms): 19 s on one shared H100.", "rev-vdW-DF2 force constants of an adsorbate by finite differences in our DFT code (69 atoms): 483 s on 16 vCPUs (AMD EPYC)."]}